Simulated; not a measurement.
{"formula": "Fe3Al2Si3", "space_group": "P-1", "property": "surface energy and band edges", "of": {"face": "(0 0 1)", "termination": "Si, with Fe at 0.36 Å beneath it as cut"}, "method": {"name": "r²SCAN on a slab, with HSE06 for the band edges that are marked so", "program": "dft", "known_error": "In our tests on ten faces, ionisation energies were on average 0.4 eV off in HSE06 and 0.8 in r²SCAN, and up to 1.1 and 1.7 too low (MgO), and seven faces' affinities 0.3 and 0.4 eV off on average, and up to 0.9 and 1.2; the surface energy is untested."}, "notes": ["The slab has no spin, so any moment that Fe would take up at the face is left out.", "The band edges given are the crystal's own.", "Broken Si–Si bonds may be left dangling, and a face that rebonds can have a far lower energy and other band edges.", "The surface stress is rough: in our test on one face of a metal, it went from 0.8 to 1.9 N/m with the mesh and the thickness.", "The cut breaks 21.3 Fe–Si (2.24 to 2.37 Å), 10.7 Si–Si (2.35 to 2.46 Å), 7.1 Al–Si (2.63 Å), 7.1 Fe–Al (2.44 Å) and 3.6 Fe–Fe (2.80 Å) bonds per nm², besides 7.1 Al–Si (3.02 Å) contacts, for the two new faces together.", "The slab is bare and stoichiometric. A learned potential (PET-OMat) chose its cut and starting positions, from which r²SCAN relaxed it, with its middle held. A reconstruction may have been missed.", "The remaining notes are on the crystal's structure and ground state.", "In an intermetallic compound, boride, carbide or silicide of a transition metal, the gap in r²SCAN can be too wide as well as too narrow."], "caution": "Some of these results are doubtful; see the notes after them.", "values": {"surface_energy_J_per_m2": 2.65, "ionisation_energy_eV": 4.48, "electron_affinity_eV": 4.07, "ionisation_energy_hse06_eV": 4.38, "electron_affinity_hse06_eV": 3.38, "work_function_eV": 4.55, "gap_at_face_eV": 0.0, "tensile_surface_stress_averaged_over_directions_N_per_m": 1.2, "outer_atoms_move_out_from_slab_middle_A": {"Si": -0.3}}, "structure": {"cell": {"a": 4.561, "b": 6.27, "c": 7.392, "alpha": 101.85, "beta": 106.78, "gamma": 100.58}, "sites": [["Fe", "2i", 0.0393, 0.2914, 0.4143], ["Fe", "2i", 0.1345, 0.3181, 0.0569], ["Fe", "2i", 0.3645, 0.028, 0.2328], ["Al", "2i", 0.0503, 0.6443, 0.272], ["Al", "2i", 0.4135, 0.6749, 0.0512], ["Si", "2i", 0.1802, 0.9771, 0.8876], ["Si", "2i", 0.2752, 0.0411, 0.5322], ["Si", "2i", 0.4582, 0.587, 0.6521]], "relaxed_in": "r²SCAN", "starting_structure": "a measured one from the Crystallography Open Database", "slab": {"atoms": 48, "thickness_A": 20.4, "surface_cell": {"a": 4.56, "b": 6.27, "gamma": 100.6}}}, "ground_state": {"method": "r²SCAN", "program": "dft", "energy_above_hull_meV_per_atom": 0, "magnetic_order": "none"}, "notes_on_the_results": {"notes": ["The face has states of its own at the Fermi level. Moments or a larger reconstruction could open a gap and lower the energy.", "HSE06 was run on a mesh that is coarse for a slab with no gap, so its band edges are less sure."]}, "run_times": {"this_property": ["The learned potential PET-OMat, first guess at the structure, which DFT may not use (16 atoms): 9 s on 4 vCPUs (Intel Xeon).", "The learned potential PET-OMat, screening and relaxations of candidate slabs, 3 runs (at most 128 atoms): from 65 s (1 face) to 4.5 min (14 faces) on 16 vCPUs, summing to 6.9 min.", "r²SCAN relaxation in a fixed cell, 9 runs (cell with vacuum): from 33 s (32 atoms, 15 k-points, 4 steps) to 14 min (80 atoms, 30 k-points, 4 steps) on 16 vCPUs, summing to 31 min.", "r²SCAN single point, 12 runs: from 7 s (32 atoms, 15 k-points, cell with vacuum) to 9.9 min (80 atoms, 72 k-points, cell with vacuum) on 16 vCPUs, summing to 17 min.", "HSE06 single point with band energies (16 atoms, 96 k-points, bands at 4 k-points): 3.1 min on 16 vCPUs (AMD EPYC).", "r²SCAN single point with band energies (16 atoms, 96 k-points, bands at 1 k-point): 12 s on 4 vCPUs (AMD EPYC).", "r²SCAN single point with band energies (16 atoms, 112 k-points, bands at 1 k-point): 5 s on 16 vCPUs (AMD EPYC).", "HSE06 single point, 3 runs (cell with vacuum): from 12 min (32 atoms, 20 k-points) to 28 min (48 atoms, 12 k-points) on 16 vCPUs (AMD EPYC), summing to 51 min.", "Together these used 29 vCPU-hours.", "These runs were for 3 cuts of its faces together."]}}